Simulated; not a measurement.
{"formula": "GaS", "space_group": "P6_3/mmc", "property": "band gap", "method": {"name": "HSE06, without phonons or spin–orbit coupling, but for the values that name the coupling", "program": "dft", "known_error": "In our tests on 150 semiconductors to which it gave 1 to 4 eV, HSE06 missed the measured gap by 0.3 eV on average, and was up to about 1 eV too narrow in ionic ones."}, "structure": {"cell": {"a": 3.581, "c": 15.507}, "sites": [["Ga", "4e", 0, 0, 0.1714], ["S", "4f", "1/3", "2/3", 0.1024]], "relaxed_in": "r²SCAN+rVV10", "starting_structure": "a calculated one from the Materials Project"}, "values": {"band_gap_eV": 2.4, "gap_type": "indirect", "valence_top_at": "Γ", "conduction_bottom_at": "L", "least_direct_gap_eV": 2.71, "least_direct_gap_at": "Γ", "band_gap_with_spin_orbit_eV": 2.4}, "measured": ["Measured: band gap 2.5 eV.", "Measured: smallest direct gap 3.05 eV.", "Measured: smallest direct gap 2.79 eV (powder, diffuse reflectance)."], "ground_state": {"method": "r²SCAN+rVV10", "program": "dft", "energy_above_hull_meV_per_atom": 0, "band_gap_eV": 1.9, "magnetic_order": "none"}, "notes_on_the_results": {"notes": ["Spin–orbit coupling doesn't change the gap in r²SCAN on this structure, and so is taken not to change HSE06's."]}, "run_times": {"this_property": ["HSE06 single point with band energies, 2 runs (8 atoms, 98 k-points): 24 s (bands at 1 k-point) and 42 s (bands at 2 k-points) on 16 vCPUs (AMD EPYC).", "r²SCAN single point, 2 runs (8 atoms): 2 s (98 k-points) and 3 s (363 k-points) on 4 vCPUs (AMD EPYC).", "r²SCAN single point with band energies, 4 runs (8 atoms, 98 k-points): from 2 s (bands at 17 k-points) to 4 s (bands at 53 k-points) on 4 vCPUs (AMD EPYC), summing to 10 s.", "r²SCAN+SOC single point with band energies (8 atoms, 98 k-points, with a search for the band edges): 30 s on 16 vCPUs (AMD EPYC).", "Together these used 27 vCPU-minutes.", "Of these, the runs added for a study of the band edges with spin–orbit coupling used 9.0 vCPU-minutes."]}}